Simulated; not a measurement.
{"formula": "Ca8GaGe2", "space_group": "C2/m", "property": "Bader charges", "method": {"name": "r²SCAN, with Bader's analysis of the density", "program": "our DFT code", "known_error": "In our tests on over 100 crystals, our DFT code's and VASP's mean charges of an element differed by 0.01 e in the median, and by about 0.3 e at most, in perchlorates, where our DFT code's match a calculation with all the electrons."}, "notes": ["Sites are numbered by element in the order of the structure's list, and are given only where an element's atoms differ by 0.05 e or more.", "A Bader charge is not an oxidation state: in a salt it's usually smaller, and in an alloy it also counts how the atoms share the space.", "Our own script averages the atoms' charges, and gives any maximum of the density on a bond between two like atoms of a non-metal or metalloid to those atoms."], "caution": "Some of these results are doubtful; see the notes after them.", "structure": {"cell": {"a": 19.139, "b": 5.076, "c": 7.127, "beta": 103.67}, "sites": [["Ca", "4i", 0.0916, 0, 0.4426], ["Ca", "4i", 0.1637, 0, 0.9634], ["Ca", "4i", 0.2887, 0, 0.6819], ["Ca", "4i", 0.4628, 0, 0.2045], ["Ga", "2a", 0, 0, 0], ["Ge", "4i", 0.307, 0, 0.2753]], "relaxed_in": "r²SCAN", "starting_structure": "a calculated one from the Alexandria database"}, "values": {"mean_charges_e": null}, "ground_state": {"method": "r²SCAN", "program": "our DFT code", "energy_above_hull_meV_per_atom": 76, "magnetic_order": "ferromagnetic"}, "notes_on_the_results": {"notes": ["A run for this analysis departs from the ground state's: a moment differs by 0.67 μB. So one of the two isn't converged, or they are in different states. For that reason its figures, which follow, don't count as the crystal's values.", "Bader charges, in e, as each element's mean: Ca +1.10, Ga −3.27 and Ge −2.75.", "Where an element's atoms differ, their charges by site are: Ca1 +0.81, Ca2 +1.24, Ca3 +1.18 and Ca4 +1.17.", "The atoms' regions have mean volumes, in Å³, of: Ca 20.3, Ga 66.0 and Ge 53.8.", "The remaining notes are on the crystal's structure and ground state.", "DFT often gives a metal weak moments that the real one lacks, so this one's may not be real."]}, "run_times": {"this_property": ["Our DFT code, r²SCAN single point with Bader charges, 2 runs (11 atoms, 280 k-points, spin-polarised): 68 s to 2.5 min each on 16 vCPUs."]}}